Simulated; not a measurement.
{"formula": "Cu1.75In0.25O", "space_group": "Pn-3m", "property": "random alloy", "of": {"alloy": "(Cu1-xInx)2O", "x": 0.125}, "method": {"name": "r²SCAN on a special quasirandom cell of 60 atoms, at 0 K and without the entropy of mixing; the gap is HSE06's without spin–orbit coupling, from that cell's highest filled level to its lowest empty one", "program": "The DFT code, and icet 4.0 for the arrangement", "known_error": "In our tests on 80 compounds of Cu or Ag, HSE06 missed the measured gap by 0.35 eV on average, and was usually too narrow."}, "notes": ["The gap is that of one small arrangement, whose outermost levels may lie on a few atoms, so it can differ in a larger cell.", "Neither end member was found to have moments, and the cell was calculated without spin.", "The distances are means over each shared site's 2 nearest atoms in the structure that is given, and leave out any bond that the cell has formed since.", "The formation energy is relative to fcc Cu, tetragonal In and O₂ molecules.", "r²SCAN binds monovalent Cu in oxides too weakly against divalent Cu and the metal, by about 0.1 eV for each Cu atom in our test against measurement. So it makes Cu₂O unstable against CuO and Cu, though the real one is stable."], "caution": "Some of these results are doubtful; see the notes after them.", "structure": {"origin_choice": 2, "cell": {"a": 4.368}, "sites": [[{"Cu": 0.875, "In": 0.125}, "4b", 0, 0, 0], ["O", "2a", 0.25, 0.25, 0.25]], "relaxed_in": "r²SCAN", "starting_structure": "one between the relaxed Cu2O and In2O, both begun in the structure of Cu2O, which is a measured one from the Crystallography Open Database"}, "values": {"band_gap_eV": 0.74, "mixing_energy_meV_per_atom": -2.9, "interaction_parameter_eV_per_shared_site": -0.04, "formation_energy_eV_per_atom": -0.479, "density_g_per_cm3": 6.23, "volume_Å3_per_atom": 13.84, "volume_above_vegards_law_percent": 1.8, "mean_lengths_of_the_given_structures_bonds_Å": {"Cu–O": 1.85, "In–O": 2.37}}, "ground_state": {"method": "r²SCAN", "program": "dft", "energy_above_hull_meV_per_atom": 228}, "notes_on_the_results": {"notes": ["The cell didn't keep the structure that is given, since its atoms lie 0.33 Å (rms) from their sites and it was strained by 4%, so its values are those of a distorted form.", "By a learned potential, In2O would distort in this structure and gain 384 meV per atom. Its energy and volume leave that out, while the alloy's cell was free to distort, so the mixing energy may be too low, and the departure from Vegard's law may be the distortion's.", "Among measured and predicted phases the hull is of CuO (C2/c), Cu and In2O3 (Ia-3), and lies 231 meV per atom below the end members in this structure, from which the mixing energy is taken.", "The structure is the supercell's average, in Cu2O's symmetry, and the atoms lie up to 0.67 Å from its sites. A learned potential took the relaxation's first steps, and DFT finished it."]}, "run_times": {"this_property": ["r²SCAN single point, 3 runs (6 atoms): from 3 s (432 k-points) to 4 s (108 k-points, spin-polarised) on 4 vCPUs (AMD EPYC), summing to 10 s.", "r²SCAN relaxation (6 atoms, 256 k-points, 5 steps): 7 s on 4 vCPUs (AMD EPYC).", "r²SCAN single point with band energies, 2 runs (6 atoms, 250 k-points): 6 s (bands at 2 k-points) and 8 s (bands at 78 k-points) on 4 vCPUs (AMD EPYC).", "The learned potential PET-MAD, first guess at the structure, which DFT may not use (6 atoms): 15 s on 4 vCPUs (AMD EPYC).", "r²SCAN single point, 10 runs: from 6 s (6 atoms, 5×5×5 k-mesh, spin-polarised) to 18 s (12 atoms, 128 k-points, spin-polarised, light settings) on 4 vCPUs (AMD EPYC), summing to 81 s.", "r²SCAN single point (60 atoms, 140 k-points): 4.4 min on 16 vCPUs (AMD EPYC).", "r²SCAN relaxation, 4 runs (6 atoms): from 6 s (108 k-points, 2 steps) to 14 s (500 k-points, spin-polarised, 4 steps) on 4 vCPUs (AMD EPYC), summing to 41 s.", "r²SCAN relaxation (60 atoms, 60 k-points, 2 steps): 2.0 min on 16 vCPUs (AMD EPYC).", "r²SCAN single point with band energies (6 atoms, 500 k-points, bands at 100 k-points): 10 s on 4 vCPUs (AMD EPYC).", "r²SCAN single point with band energies, 3 runs (60 atoms, 36 k-points): from 1.8 min (bands at 15 k-points) to 4.1 min (bands at 124 k-points) on 16 vCPUs (AMD EPYC), summing to 8.1 min.", "The learned potential PET-MAD, relaxations of the shaken end members, with the choice of their supercell (60 atoms): 3.3 min on 4 vCPUs (AMD EPYC).", "icet and the learned potential PET-MAD, search for a special quasirandom structure, and its relaxation to start DFT from (60 atoms): 2.4 min on 4 vCPUs (AMD EPYC).", "r²SCAN relaxation, unconverged (60 atoms, 60 k-points, 6 steps): 6.7 min on 16 vCPUs (AMD EPYC).", "HSE06 single point, 2 runs (60 atoms, 8 k-points): 86 to 87 s each on 32 vCPUs (AMD EPYC).", "Together these used 7.7 vCPU-hours.", "Its runs, timed or not, include those on its pure end members."]}}